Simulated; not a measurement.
{"formula": "Er2MgGe2", "space_group": "P4/mbm", "property": "Seebeck coefficient against doping and temperature", "of": {"carriers": "holes"}, "method": {"name": "Boltzmann equation at a constant relaxation time, on HSE06's bands without spin–orbit coupling, as our own script fitted them to its levels and r²SCAN's", "program": "Our DFT code and BoltzTraP2 26.3.1", "known_error": "In our tests on five undoped semimetals at 300 K, it had the wrong sign in two, and missed the measured coefficients by 8 to 79 μV/K, while it gave another, Fe₂VAl, a false gap of about 1 eV. In later tests with our DFT code on ScAs and WSi₂, whose bands overlap by over 1 eV, it had the right signs, and missed their small coefficients by up to 7 μV/K. Our only test on a doped crystal whose bands overlap by over 0.1 eV in r²SCAN was Cu₃SbSe₄, which is really a semiconductor, and there it missed measured coefficients by up to 370 μV/K. Those tests were with spin–orbit coupling."}, "notes": ["Each mass is that of one parabolic band with as many holes and the same conductivity or Seebeck coefficient. Those are of the holes alone, and count the undoped crystal's own among them.", "The values without an axis are for grains of all orientations side by side.", "While one sign of carrier conducts, the coefficient depends on how the relaxation time changes with energy, and not on its length. The second set of values has scattering in proportion to the density of states, which in doped crystals missed measurements by more, nearly always falling short, and sometimes had the wrong sign. Among undoped semimetals it had the measured sign in CoSi, NbP, NbAs, TaAs and ScAs, but on r²SCAN's bands not in Fe₂VAl.", "Doping only moves the Fermi level in the static crystal's bands, which is crude at 10²¹ per cm³. Phonon drag and polarons are left out, and whether the crystal can be so doped or so heated isn't calculated.", "The remaining notes are on the crystal's structure and ground state.", "Er is calculated as trivalent, with its 4f electrons held in the core, so their moment and levels are left out. Its PAW file is pslibrary's, regenerated with an added f projector that was set by agreement with VASP."], "caution": "Some of these results are doubtful; see the notes after them.", "structure": {"cell": {"a": 7.178, "c": 4.188}, "sites": [["Er", "4g", 0.1775, 0.6775, 0], ["Mg", "2b", 0, 0, 0.5], ["Ge", "4h", 0.3763, 0.8763, 0.5]], "relaxed_in": "r²SCAN", "starting_structure": "a calculated one from the Materials Project"}, "values": {"net_doping_per_cm3": [1e+18, 1e+19, 1e+20, 1e+21], "seebeck_coefficient_microvolt_per_K": {"300 K": [1, 1, 1, 0], "600 K": [2, 2, 2, 0], "900 K": [3, 3, 3, 3]}, "seebeck_coefficient_with_scattering_by_density_of_states_microvolt_per_K": {"300 K": [4, 4, 4, 0], "600 K": [5, 5, 5, -1], "900 K": [5, 5, 5, 0]}, "seebeck_coefficient_by_axis_microvolt_per_K": {"a": {"300 K": [4, 4, 4, 4], "600 K": [9, 9, 9, 9], "900 K": [15, 15, 15, 16]}, "c": {"300 K": [-3, -3, -3, -4], "600 K": [-6, -6, -6, -9], "900 K": [-9, -9, -9, -13]}}, "conductivity_over_relaxation_time_1e18_per_ohm_m_s": {"300 K": [180, 180, 180, 180], "600 K": [180, 180, 180, 180], "900 K": [180, 180, 180, 180]}, "conductivity_over_relaxation_time_by_axis_1e18_per_ohm_m_s": {"a": {"300 K": [140, 140, 140, 140], "600 K": [140, 140, 140, 140], "900 K": [140, 140, 140, 150]}, "c": {"300 K": [260, 260, 260, 250], "600 K": [260, 260, 260, 250], "900 K": [260, 260, 260, 250]}}, "undoped_seebeck_coefficient_microvolt_per_K": {"300 K": 1, "600 K": 2, "900 K": 3}, "undoped_seebeck_coefficient_with_scattering_by_density_of_states_microvolt_per_K": {"300 K": 4, "600 K": 5, "900 K": 5}, "undoped_seebeck_coefficient_by_axis_microvolt_per_K": {"a": {"300 K": 4, "600 K": 9, "900 K": 15}, "c": {"300 K": -3, "600 K": -6, "900 K": -9}}, "undoped_conductivity_over_relaxation_time_1e18_per_ohm_m_s": {"300 K": 180, "600 K": 180, "900 K": 180}, "undoped_conductivity_over_relaxation_time_by_axis_1e18_per_ohm_m_s": {"a": {"300 K": 140, "600 K": 140, "900 K": 140}, "c": {"300 K": 260, "600 K": 260, "900 K": 260}}, "undoped_carriers_of_each_sign_per_cm3": {"300 K": 1e+21, "600 K": 1.1e+21, "900 K": 1.1e+21}, "fermi_level_below_the_valence_band_top_eV": {"300 K": [0.56, 0.56, 0.57, 0.66], "600 K": [0.56, 0.56, 0.57, 0.66], "900 K": [0.56, 0.56, 0.57, 0.66]}, "conductivity_mass_in_electron_masses": {"300 K": [0.3, 0.3, 0.31, 0.36], "600 K": [0.31, 0.31, 0.32, 0.38], "900 K": [0.33, 0.33, 0.34, 0.39]}, "seebeck_mass_in_electron_masses": {"300 K": [0.56, 0.56, 0.57, 0.63], "600 K": [0.58, 0.58, 0.58, 0.62], "900 K": [0.6, 0.6, 0.6, 0.65]}, "highest_power_factor_over_relaxation_time_1e10_W_per_m_K2_s": {"300 K": 0.0074, "600 K": 0.059, "900 K": 0.21}, "doping_at_that_power_factor_per_cm3": {"300 K": 2e+20, "600 K": 1e+17, "900 K": 1e+17}, "seebeck_coefficient_at_that_power_factor_microvolt_per_K": {"300 K": 1, "600 K": 2, "900 K": 3}, "overlap_of_these_bands_eV": 1.07}, "ground_state": {"method": "r²SCAN", "program": "our DFT code", "energy_above_hull_meV_per_atom": 0, "magnetic_order_without_4f_moments": "none"}, "notes_on_the_results": {"notes": ["The bands are r²SCAN's, corrected by a fit to HSE06's own levels at 61 k-points. Near the edges the fit misses a point that is left out of it by about 12 meV, on average.", "The bands have an overlap of 1.07 eV, against an overlap of 0.96 eV in r²SCAN. A narrow gap or an overlap can change much with the method, and these results with it. The 4f electrons of Er are held in the core. That leaves out their moments, which would scatter the carriers, and their levels, which may lie in the gap and trap them.", "Within 0.3 eV of their top, the valence bands have maxima at a point near k = (0, 0, 0.1) (2 valleys) and at Z (one valley, 0.08 eV lower). Here k is in the reciprocal axes of the conventional cell. Valleys with a barrier of under 15 meV between them count as one.", "These bands leave out spin–orbit coupling, which our DFT code can't give with the PAW files that we made to hold 4f in the core. It would change the coefficient wherever it splits or moves a band's edge. In VASP's r²SCAN, the bands have an overlap of 0.93 eV with it, and an overlap of 0.83 eV without.", "BoltzTraP2 interpolated the bands from 645 k-points that symmetry leaves distinct, and misses further points in and around the overlap by about 8 meV.", "If the real crystal has a gap, even HSE06 may leave it too narrow or closed, since the structure was relaxed without one, which can move the bonds that set it.", "The undoped crystal's own electrons and holes change the coefficient by 10 μV/K or more up to 10²¹ per cm³ at 300 K, up to 10²¹ at 600 K and up to 10²¹ at 900 K, and the second set's often at heavier doping and lower temperature too. Those values hang on the overlap, and on giving electrons and holes the same relaxation time.", "The undoped values hang on the overlap, and the coefficient above all on the assumption that electrons and holes have the same relaxation time.", "The highest power factor is sought among the dopings of 10¹⁷ to 10²¹ per cm³ that give the coefficient the carriers' own sign, and leave the Fermi level within 0.5 eV of the overlap. At 600 and 900 K it is still rising at one of those limits. At 300, 600 and 900 K its coefficient is under 100 μV/K in size, so the carriers' own conduction of heat would leave a poor thermoelectric."]}, "run_times": {"this_property": ["Our DFT code, r²SCAN single point with band energies, 5 runs (10 atoms, 224 k-points): from 20 s (bands at 9 k-points) to 38 s (bands at 52 k-points) on 4 vCPUs (Intel Xeon), summing to 2.2 min.", "Our DFT code, r²SCAN single point with band energies, 5 runs (10 atoms, 224 k-points): from 5 s (bands at 127 k-points) to 11 s (bands at 130 k-points) on 16 vCPUs (AMD EPYC), summing to 37 s.", "Gaussian-process model of a hybrid's correction to the bands, 4 runs: 1 s each on 4 vCPUs (AMD EPYC), summing to 4 s.", "Our DFT code, HSE06 single point with band energies, 3 runs (10 atoms, 45 k-points, light settings): from 4.5 min to 5.5 min (both of those: bands at 16 k-points) on 16 vCPUs (Intel Xeon), summing to 15 min.", "BoltzTraP2, band interpolation and Boltzmann transport (10 atoms, 10 bands, 645 irreducible k-points): 11 s on 4 vCPUs (AMD EPYC).", "BoltzTraP2, band interpolation and search for valleys (10 atoms, 10 bands, 645 irreducible k-points): 9 s on 4 vCPUs (AMD EPYC).", "Together these used 4.4 vCPU-hours."]}}